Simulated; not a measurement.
{"formula": "Tl2AgMnBr5", "space_group": "Cmc2_1", "property": "magnetic ground state among collinear orders", "method": {"name": "r²SCAN+U+rVV10 (U = 1.7 eV on Mn)", "program": "dft", "known_error": "On oxides and halides with a U in our tests, it told rightly whether a magnet has a net moment or is an antiferromagnet in 158 of 184, missed measured ordered moments by 0.3 μB on average, and gave an order to 10 of 11 that really have none. Its competing phases and elements may have used any of our builds. Put on one zero, their energies agreed within 0.13 meV per atom in nine of ten, but about one magnetic run in fifty ended in another state."}, "notes": ["The moments are spins alone, and a site's is that within a sphere whose radius is about 0.4 of its atom's shortest bond.", "A label such as Br2 counts that element's sites, in the structure's order.", "The values with spin–orbit coupling rest on a further run, with no atom moved and the spins started along c. All the others leave it out.", "In our tests on five chlorides and bromides, the gap in r²SCAN with a U was up to 1.5 eV too narrow.", "With spin–orbit coupling a gap in r²SCAN+U+rVV10 is usually too narrow, so it needn't be nearer the real one than the gap without."], "caution": "Some of these results are doubtful; see the notes after them.", "values": {"magnetic_order": "antiferromagnetic", "kind_of_order_is_decided_in_this_method": true, "net_moment_μB_per_formula_unit": 0.0, "site_moments_μB": {"Mn": [4.58, -4.58], "Br2": [0.03, -0.03], "Br3": [0.03, -0.03]}, "with_spin_orbit": {"sizes_of_spin_moments_μB": {"Mn": 4.58}}, "without_it_on_the_same_k_points": {"sizes_of_spin_moments_μB": {"Mn": 4.58}}, "list_of_orders": [{"order": "the ground state's order (spins opposed in none of the Mn–Mn pairs at 4.10 Å, all at 7.42 Å and all at 9.45 Å)", "energy_meV_per_magnetic_atom": -0.7}, {"order": "spins opposed in none of the Mn–Mn pairs at 4.10 Å, half at 7.42 Å and all at 9.45 Å", "energy_meV_per_magnetic_atom": -0.5}, {"order": "spins opposed in none of the Mn–Mn pairs at 4.10 Å, all at 7.42 Å and none at 9.45 Å", "energy_meV_per_magnetic_atom": -0.4}, {"order": "spins opposed in none of the Mn–Mn pairs at 4.10 Å, none at 7.42 Å and all at 9.45 Å", "energy_meV_per_magnetic_atom": -0.4}, {"order": "parallel spins", "energy_meV_per_magnetic_atom": 0}, {"order": "spins opposed in all of the Mn–Mn pairs at 4.10 Å, half at 7.42 Å and half at 9.45 Å", "energy_meV_per_magnetic_atom": 0.9}]}, "structure": {"cell": {"a": 4.102, "b": 18.445, "c": 13.859}, "sites": [["Tl", "4a", 0, 0.1102, 0], ["Tl", "4a", 0, 0.1377, 0.3812], ["Ag", "4a", 0, 0.4905, 0.2338], ["Mn", "4a", 0, 0.2043, 0.6761], ["Br", "4a", 0, 0.0612, 0.6341], ["Br", "4a", 0, 0.2846, 0.0445], ["Br", "4a", 0, 0.3107, 0.3057], ["Br", "4a", 0, 0.3515, 0.6878], ["Br", "4a", 0, 0.492, 0.9188]], "relaxed_in": "r²SCAN+U+rVV10 (U = 1.7 eV on Mn)", "starting_structure": "a calculated one from the Alexandria database"}, "ground_state": {"method": "r²SCAN+U+rVV10", "program": "dft", "energy_above_hull_meV_per_atom": 32}, "notes_on_the_results": {"notes": ["By their coarse meshes of k-points, the list's energies can be several meV off.", "The crystal's relaxation moved far from the starting structure.", "Spins are parallel out to 4.10 Å, and opposed in all of the Mn–Mn pairs at 7.42 Å and in none at 8.20 Å. The spins form (010) layers 1.7 to 7.5 Å apart, two up and two down.", "This is the lowest state found from 11 collinear starts. The list's distances and energies, per Mn, are from rougher runs with fewer k-points, on the structure relaxed from parallel spins. With the full k-points, and relaxed only where that promised a gain, this state lies 0.7 meV per Mn below parallel spins. Relaxing this order promised next to no gain, so its structure is the one to which the parallel start relaxed. The list leaves out further states, from −0.2 up.", "The ground state's band edges weren't searched for again with spin–orbit coupling, so its gap with that may be too wide."]}}